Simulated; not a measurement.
{"formula": "Bi6ZrO8(PO4)2", "space_group": "C2", "property": "spontaneous polarisation and its reversal", "method": {"name": "r²SCAN, by the Berry phase along a path from a relaxed non-polar structure, at 0 K", "program": "The DFT code, with our own scripts for that structure, the path, the branch and the barrier", "known_error": "In our tests on 22 ferroelectric phases, the polarisation at 0 K was typically 28% from the one measured at finite temperature and usually too high, by half or more in all five with barriers under 5 meV per atom. At worst it was 6.6 times the measured one in SrBi₂Ta₂O₉ and 3.5 times in Sn₂P₂S₆, or 1.9 and 2.3 times other published values, which we took up only after seeing those misses. No measurement tests the barrier or the field."}, "notes": ["The polarisation is the change from the reference, a non-polar structure halfway to the reversed crystal, on the one branch that the Berry phase follows over 7 points of a path from there to the crystal, which are interpolated and not relaxed. It is the charge that this route carries, and one that moves other atoms, or turns whole molecules, can give another size or the opposite sign.", "The reference was relaxed with its symmetry held, and is given with its own axes, origin and order of sites.", "The shifts of the crystal's sites run from the reference to the crystal, and are measured from the mean of the O atoms.", "The reference is the top of the path. Another route could be easier.", "The ideal field comes from the path's steepest slope of the energy against the polarisation, with the whole crystal turning over at once. Real crystals switch at far lower fields, by moving the walls between domains, if they don't break down first.", "References were sought only in the crystal's primitive cell. An antipolar order that needs a larger cell wasn't tried, and could lie far lower, even below the crystal.", "Where a cation has a lone pair, as Pb, Bi and Sn can, r²SCAN can greatly overstate the polar distortion, as it did in PbTiO₃ and Sn₂P₂S₆.", "The values leave out spin–orbit coupling.", "The remaining notes are on the crystal's structure and ground state.", "With spin–orbit coupling a gap in r²SCAN is usually too narrow, so it needn't be nearer the real one than the gap without."], "caution": "Some of these results are doubtful; see the notes after them.", "values": {"spontaneous_polarisation_μC_per_cm2": 29.3, "switching_barrier_upper_bound_meV_per_atom": 17.5, "polar_well_depth_upper_bound_meV_per_atom": 17.5, "ideal_switching_field_upper_bound_MV_per_cm": 10.9, "its_components_along_the_axes_μC_per_cm2": {"b": 29.3}, "quanta_between_branches_μC_per_cm2": {"b": 24.6}, "shifts_along_the_polarisation_Å": {"Bi1": 0.1, "Bi2": 0.08, "Bi3": 0.42, "Zr": 0.06, "P": 0.04, "O1": 0.15, "O2": 0.14, "O3": -0.03, "O4": -0.01, "O5": -0.04, "O6": 0.01, "O7": 0.02, "O8": -0.27, "O9": 0.18}, "reference_band_gap_eV": 2.94, "reference_energy_above_the_crystal_meV_per_atom": 17.5, "reference_structure": {"space_group": "C2/m", "cell": {"a": 15.495, "b": 5.418, "c": 11.344, "beta": 132.98}, "sites": [["Bi", "4i", 0.0119, 0, 0.3532], ["Bi", "4i", 0.3143, 0, 0.9824], ["Bi", "4i", 0.3283, 0, 0.3173], ["Zr", "2a", 0, 0, 0], ["P", "4i", 0.3627, 0, 0.7169], ["O", "4h", 0, 0.2417, 0.5], ["O", "4i", 0.1546, 0, 0.0565], ["O", "4i", 0.2476, 0, 0.683], ["O", "4i", 0.3482, 0, 0.5711], ["O", "8j", 0.0621, 0.2717, 0.1761], ["O", "8j", 0.1501, 0.2461, 0.8234]]}}, "structure": {"cell": {"a": 15.544, "b": 5.476, "c": 11.421, "beta": 132.69}, "sites": [["Bi", "4c", 0.0088, 0, 0.35], ["Bi", "4c", 0.1649, 0.4969, 0.6778], ["Bi", "4c", 0.1795, 0.5591, 0.0169], ["Zr", "2a", 0, 0.9924, 0], ["P", "4c", 0.1341, 0.4889, 0.2798], ["O", "2b", 0, 0.2511, 0.5], ["O", "2b", 0, 0.7656, 0.5], ["O", "4c", 0.0508, 0.7039, 0.1678], ["O", "4c", 0.0708, 0.2521, 0.175], ["O", "4c", 0.1402, 0.474, 0.4174], ["O", "4c", 0.1463, 0.7383, 0.8187], ["O", "4c", 0.1473, 0.232, 0.8144], ["O", "4c", 0.153, 0.9319, 0.0577], ["O", "4c", 0.2501, 0.5139, 0.3198]], "relaxed_in": "r²SCAN", "starting_structure": "a guess, made by putting other elements into another crystal's structure, and relaxing or resizing it with learned potentials"}, "ground_state": {"method": "r²SCAN", "program": "dft", "energy_above_hull_meV_per_atom": 0, "magnetic_order": "none"}, "notes_on_the_results": {"notes": ["The path has a gap at every point that was calculated.", "Another reference, in space group Fmmm, lies 32.0 meV per atom above the crystal. Its unrelaxed path's barrier is 32.0 meV per atom. It gives the same polarisation.", "The search went on to far references, which take a large shear, or a shift of over 1.2 Å for some atom or 0.56 Å as a root mean square, but any that DFT was given couldn't be relaxed, or changed too far as it relaxed.", "The remaining notes are on the crystal's structure and ground state.", "Without spin–orbit coupling, a wide gap in r²SCAN of an oxide of Bi is typically within about 10% of the measured edge of absorption."]}, "run_times": {"this_property": ["r²SCAN relaxation, 6 runs (25 atoms): from 6 s (24 k-points, 2 steps) to 2.1 min (32 k-points, 35 steps) on 16 vCPUs, summing to 3.5 min.", "r²SCAN single point, 2 runs (25 atoms): 12 s (120 k-points) and 19 s (144 k-points) on 16 vCPUs.", "r²SCAN single point with band energies, 2 runs (25 atoms): 8 s (32 k-points, bands at 44 k-points) and 26 s (24 k-points, bands at 65 k-points) on 16 vCPUs.", "r²SCAN single point with band energies, 2 runs (25 atoms): 18 s (24 k-points, bands at 10 k-points) and 36 s (32 k-points, bands at 4 k-points) on 4 vCPUs (Intel Xeon).", "r²SCAN single point with Berry-phase polarisation, 13 runs (25 atoms, 5×5×5 k-mesh): 9 to 44 s each on 16 vCPUs, summing to 5.9 min.", "Together these used 2.9 vCPU-hours."]}}